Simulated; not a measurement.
{"formula": "RbGeBr3", "space_group": "R3m", "property": "spontaneous polarisation and its reversal", "method": {"name": "r²SCAN+rVV10, by the Berry phase along a path from a relaxed non-polar structure, at 0 K", "program": "The DFT code, with our own scripts for that structure, the path, the branch and the barrier", "known_error": "In our tests on 22 ferroelectric phases, the polarisation at 0 K was typically 28% from the one measured at finite temperature and usually too high, by half or more in all five with barriers under 5 meV per atom. At worst it was 6.6 times the measured one in SrBi₂Ta₂O₉ and 3.5 times in Sn₂P₂S₆, or 1.9 and 2.3 times other published values, which we took up only after seeing those misses. No measurement tests the barrier or the field."}, "notes": ["The polarisation is the change from the reference, a non-polar structure halfway to the reversed crystal, on the one branch that the Berry phase follows over 5 points of a path from there to the crystal, which are interpolated and not relaxed. It is the charge that this route carries, and one that moves other atoms, or turns whole molecules, can give another size or the opposite sign.", "The reference was relaxed with its symmetry held, and is given with its own axes, origin and order of sites.", "The shifts of the crystal's sites run from the reference to the crystal, and are measured from the mean of the Br atoms.", "The reference is the top of the path. Another route could be easier.", "The ideal field comes from the path's steepest slope of the energy against the polarisation, with the whole crystal turning over at once. Real crystals switch at far lower fields, by moving the walls between domains, if they don't break down first.", "References were sought only in the crystal's primitive cell. An antipolar order that needs a larger cell wasn't tried, and could lie far lower, even below the crystal."], "caution": "Some of these results are doubtful; see the notes after them.", "structure": {"cell": {"a": 7.724, "c": 9.771}, "sites": [["Rb", "3a", 0, 0, 0], ["Ge", "3a", 0, 0, 0.4864], ["Br", "9b", 0.1628, 0.8372, 0.3494]], "relaxed_in": "r²SCAN+rVV10", "starting_structure": "a calculated one from the Materials Cloud three-dimensional crystals database, as copied in the data set Massive Atomic Diversity"}, "values": {"spontaneous_polarisation_μC_per_cm2": 19.1, "switching_barrier_upper_bound_meV_per_atom": 5.5, "polar_well_depth_upper_bound_meV_per_atom": 5.5, "ideal_switching_field_upper_bound_MV_per_cm": 2.2, "its_components_along_the_axes_μC_per_cm2": {"c": -19.1}, "quanta_between_branches_μC_per_cm2": {"c": 93.0}, "shifts_along_the_polarisation_Å": {"Rb": 0.16, "Ge": 0.29, "Br": 0.0}, "reference_band_gap_eV": 0.44, "reference_energy_above_the_crystal_meV_per_atom": 5.5, "reference_structure": {"space_group": "Pm-3m", "cell": {"a": 5.453}, "sites": [["Rb", "1a", 0, 0, 0], ["Ge", "1b", 0.5, 0.5, 0.5], ["Br", "3c", 0, 0.5, 0.5]]}}, "ground_state": {"method": "r²SCAN+rVV10", "program": "dft", "energy_above_hull_meV_per_atom": 20, "magnetic_order": "none"}, "notes_on_the_results": {"notes": ["Those differ slightly, which adds to the error of any difference between the runs, and can by itself fail a check.", "The path has a gap at every point that was calculated.", "The remaining notes are on the crystal's structure and ground state.", "The crystal lies 20 meV per atom above another structure of this formula, one built by analogy with a form of RbGeI₃, in space group P2_12_12_1.", "Another structure of this formula, a measured one (COD 1541040) in space group Pna2_1, lies 16 meV per atom below the crystal.", "At its size, the gap in r²SCAN+rVV10 is typically 20 to 40% too narrow, by our tests, and can be under half the real one."]}, "run_times": {"this_property": ["r²SCAN+rVV10 relaxation, 2 runs (5 atoms): 9 s (108 k-points, 5 steps) and 11 s (256 k-points, 4 steps) on 4 vCPUs (AMD EPYC).", "r²SCAN+rVV10 single point with band energies, 2 runs (5 atoms, 128 k-points): 6 s (bands at 3 k-points) and 10 s (bands at 100 k-points) on 4 vCPUs (AMD EPYC).", "r²SCAN+rVV10 single point with Berry-phase polarisation (5 atoms, 9×9×9 k-mesh): 32 s on 4 vCPUs (AMD EPYC).", "r²SCAN+rVV10 single point with Berry-phase polarisation, 4 runs (5 atoms, 9×9×9 k-mesh): 14 to 16 s each on 4 vCPUs (AMD EPYC), summing to 60 s.", "Together these used 8.5 vCPU-minutes."]}}